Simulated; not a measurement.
{"formula": "AgFe2Br8", "space_group": "C2/m", "property": "refractive index and optical absorption", "method": {"name": "r²SCAN+U+rVV10 by independent particles, moved to HSE06's gap, without excitons, local fields, phonons or spin–orbit coupling", "program": "dft", "known_error": "We have no test on magnets, and in our tests on 54 other crystals with direct gaps over 1.2 eV, it missed the refractive index measured below the gap by 3% on average."}, "notes": ["HSE06 can hold up moments and open a false gap in a compound that is really a metal, as many with one d electron or a mixed valence are.", "The onsets share the error of HSE06's gap. In our tests on 44 magnetic insulators of 3d metals, HSE06 missed the measured gap, mostly an edge of absorption, by 0.7 eV on average, and was usually too wide.", "The remaining notes are on the crystal's structure and ground state.", "In our tests on five chlorides and bromides, the gap in r²SCAN with a U was up to 1.5 eV too narrow.", "r²SCAN+U+rVV10 can choose the wrong magnetic order, or give one to a crystal that really has none."], "caution": "Some of these results are doubtful; see the notes after them.", "structure": {"cell": {"a": 13.185, "b": 7.931, "c": 6.402, "beta": 97.17}, "sites": [["Ag", "2a", 0, 0, 0], ["Fe", "4i", 0.1769, 0, 0.6324], ["Br", "4i", 0.1695, 0, 0.2556], ["Br", "4i", 0.3497, 0, 0.74], ["Br", "8j", 0.0936, 0.2374, 0.7546]], "relaxed_in": "r²SCAN+U+rVV10 (U = 2.5 eV on Fe)", "starting_structure": "a calculated one from the Open Quantum Materials Database"}, "values": {"refractive_index_at_long_wavelengths": 2.55, "electronic_permittivity": 6.53, "refractive_index_at_589_nm": 1.86, "refractive_index_at_589_nm_by_polarisation": {"at 25° from a": 1.68, "at 18° from c": 1.92, "along b": 2.04}, "birefringence_at_long_wavelengths": 0.614, "birefringence_at_589_nm": 0.366, "abbe_number": null, "onset_of_direct_absorption_at_1_per_μm_eV": 0.9, "onset_above_band_gap_eV": 0.14, "onset_of_direct_absorption_at_10_per_μm_eV": 1.01, "direct_absorption_at_589_nm_per_μm": 12, "efficiency_of_an_ideal_solar_cell_0.5_μm_thick_by_direct_absorption_percent": 22.8}, "ground_state": {"method": "r²SCAN+U+rVV10", "program": "dft", "energy_above_hull_meV_per_atom": 65, "magnetic_order": "antiferromagnetic"}, "notes_on_the_results": {"notes": ["Every transition is moved up by 0.58 eV, which makes the least direct gap 0.81 eV, as in HSE06. The band gap in HSE06 is 0.76 eV, and without phonons nothing is absorbed between the two.", "The transition across r²SCAN+U+rVV10's least direct gap is forbidden or nearly so: its Kane energy 2|p|²/m is under 0.01 eV. No transition at that point up to 3.0 eV higher has a mean Kane energy of 1 eV.", "Some polarisation reaches 1 per μm at 0.85 eV, and at 0.99 eV all of them do, a spread of 0.14 eV. The first polarisation lies along b and the last nearly perpendicular to the ab plane, 90° apart.", "Up to 8 eV, the mean ε₂, smoothed by 0.1 eV, has peaks of 4.8 at 1.4 eV, 4.7 at 3.1 eV, 1.7 at 4.9 eV and 1.9 at 6.5 eV.", "Light of 589 nm lies above the direct gap, so the index there is the real part of a complex one, which we haven't tested and which can change fast with the wavelength. The mean index rises by 0.3530 from 656 to 486 nm, for an Abbe number of 2.4, which doesn't count, since the crystal absorbs at or near those wavelengths.", "Sunlight (AM1.5G) offers 56.9 mA/cm² above the band gap of 0.76 eV, of which a film 500 nm thick on a mirror, with no reflection at its front, absorbs 51.6. With only the radiative loss of a perfect absorber with that gap, a film's efficiency would be 22.8%. That is as uncertain as the absorption near the edge.", "The shift exceeds the gap that it corrects, so the strength of the absorption near the edge is uncertain. Where that absorption is strong, the index is uncertain too, even at long wavelengths. In a magnet one shift for all transitions is crude, and those within an ion's own shell, which colour many such crystals, are missing. Local fields would lower the index and the absorption most for light polarised perpendicular to its chains.", "The remaining notes are on the crystal's structure and ground state.", "The crystal's relaxation moved far from the starting structure."]}, "run_times": {"this_property": ["HSE06 single point with band energies, 3 runs (22 atoms, 18 k-points, spin-polarised): from 69 s (bands at 7 k-points) to 2.9 min (bands at 13 k-points) on 32 vCPUs (Intel Xeon), summing to 6.0 min.", "PBEsol+U single point, 2 runs (22 atoms, 4 k-points, spin-polarised): 7 s each on 4 vCPUs (Intel Xeon).", "PBEsol+U search for the lowest filling of the orbitals (22 atoms, 4 k-points, spin-polarised, light settings): 10 s on 4 vCPUs (Intel Xeon).", "r²SCAN+U+rVV10 single point with independent-particle optics (22 atoms, 144 k-points, 72-point k-mesh for the optics, 243 bands, k·p interpolation between the k-points, spin-polarised): 4.6 min on 16 vCPUs (Intel Xeon).", "r²SCAN+U+rVV10 single point with independent-particle optics (22 atoms, 144 k-points, 1 k-point for the optics, 49 empty bands, spin-polarised): 3.0 min on 16 vCPUs (Intel Xeon).", "Together these used 5.2 vCPU-hours."]}}